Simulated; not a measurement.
{"formula": "ScMgGaSn", "space_group": "Pmmm", "property": "Bader charges", "method": {"name": "r²SCAN, with Bader's analysis of the density", "program": "our DFT code", "known_error": "In our tests on over 100 crystals, our DFT code's and VASP's mean charges of an element differed by 0.01 e in the median, and by about 0.3 e at most, in perchlorates, where our DFT code's match a calculation with all the electrons."}, "notes": ["A Bader charge is not an oxidation state: in a salt it's usually smaller, and in an alloy it also counts how the atoms share the space.", "Our own script averages the atoms' charges, and gives any maximum of the density on a bond between two like atoms of a non-metal or metalloid to those atoms.", "Electrons between the atoms, as in an electride, count as an atom's unless the density has a maximum there.", "The values leave out spin–orbit coupling."], "values": {"mean_charges_e": {"Sc": 1.35, "Mg": 1.47, "Ga": -1.23, "Sn": -1.59}, "mean_basin_volumes_Å3": {"Sc": 12.9, "Mg": 7.0, "Ga": 27.2, "Sn": 33.9}}, "structure": {"cell": {"a": 4.171, "b": 4.385, "c": 4.43}, "sites": [["Sc", "1a", 0, 0, 0], ["Mg", "1g", 0, 0.5, 0.5], ["Ga", "1f", 0.5, 0.5, 0], ["Sn", "1d", 0.5, 0, 0.5]], "relaxed_in": "r²SCAN", "starting_structure": "a calculated one from the Alexandria database"}, "ground_state": {"method": "r²SCAN", "program": "our DFT code", "energy_above_hull_meV_per_atom": 72, "magnetic_order": "none"}, "run_times": {"this_property": ["Our DFT code, r²SCAN single point with Bader charges (4 atoms, 2,640 k-points): 29 s on 4 vCPUs (AMD EPYC)."]}}